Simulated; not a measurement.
{"formula": "Y6ZrO12", "space_group": "R-3", "property": "a calculation that gave no result", "of": {"calculation": "the phonons' Boltzmann equation", "settings": {"functional": "r2SCAN", "temperature": 300, "grain": 100}}, "method": {"name": "the phonons' Boltzmann equation, for the crystal as relaxed in r²SCAN", "program": "dft"}, "notes": ["Those differ slightly, which adds to the error of any difference between the runs, and can by itself fail a check.", "The remaining notes are on the crystal's structure and ground state.", "Where the moments lie on non-metals, the gap in r²SCAN can be far narrower than a hybrid functional's.", "r²SCAN can choose the wrong magnetic order, or give one to a crystal that really has none."], "caution": "The crystal's structure or ground state is in some doubt; see the notes after the results.", "structure": {"cell": {"a": 9.9, "c": 9.264}, "sites": [["Y", "18f", 0.0592, 0.265, 0.655], ["Zr", "3a", 0, 0, 0], ["O", "18f", 0.0404, 0.204, 0.8918], ["O", "18f", 0.0482, 0.2269, 0.3976]], "relaxed_in": "r²SCAN", "starting_structure": "a calculated one from the Alexandria database"}, "ground_state": {"method": "r²SCAN", "program": "dft", "energy_above_hull_meV_per_atom": 78, "magnetic_order": "antiferromagnetic", "kind_of_order_is_decided_in_this_method": false}, "notes_on_the_results": {"notes": ["The conductivity isn't settled, since in 2 of the first 2 pairs of displaced supercells the electrons settled with other magnetic moments than the crystal's at rest.", "The remaining notes are on the crystal's structure and ground state.", "The magnetic order is undecided, since the lowest states are too close to rank with confidence.", "In its magnetic order, a distortion strains the crystal by up to 2.0% and shifts atoms by up to 0.10 Å, which is averaged out in the structure that is given."]}, "run_times": {"this_calculation": ["Drawing of randomly displaced supercells: 2 s on 4 vCPUs (AMD EPYC).", "r²SCAN single point, 3 runs (spin-polarised): from 2.5 min (114 atoms, 2×2×2 k-mesh) to 5.5 min (190 atoms, 6 k-points) on 16 vCPUs (AMD EPYC), summing to 13 min.", "r²SCAN single point (114 atoms, 2×2×2 k-mesh, spin-polarised): 22 min on 32 vCPUs (AMD EPYC).", "Together these used 15 vCPU-hours."]}}